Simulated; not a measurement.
{"formula": "WN", "space_group": "P-6m2", "property": "dilute substitutional solute", "of": {"solute": "P"}, "method": {"name": "r²SCAN supercell, relaxed in a fixed cell and corrected for its strain", "program": "dft", "known_error": "In pure non-magnetic metals, plain r²SCAN missed 22 measured heats of solution by 0.13 eV on average and up to 0.5, 32 changes of volume by 0.6 Å³ and up to 3.8, with transition metals' the worst, and 18 bindings with a vacancy by 0.07 eV and up to 0.2, and all three heats at saturation were 0.3 to 0.7 eV too high; no compound was checked."}, "notes": ["One atom of P took the place of one of N or W in a supercell of 64 atoms that repeats every 9.5 Å, and the atoms were relaxed in the fixed cell. Each of two unlike sites was calculated.", "No site between the atoms was calculated. Each relaxation kept its starting symmetry, so a lower form with less would have been missed. Zero-point motion and the entropy of vibrations are left out.", "The values leave out spin–orbit coupling.", "The remaining notes are on the crystal's structure and ground state.", "A real form can lie above another if it is made at high pressure or temperature. DFT can also misrank two forms, as r²SCAN puts rutile above anatase, and hcp Co above bcc."], "caution": "Some of these results are doubtful; see the notes after them.", "values": {"replaces": "N", "heat_of_solution_from_its_element_eV": 0.16, "chemical_potential_of_the_replaced_atom_for_that_heat_from_its_element_eV": -0.94, "heat_of_solution_at_saturation_eV": 1.01, "change_of_volume_Å3_per_solute_atom": 9.5}, "structure": {"cell": {"a": 2.852, "c": 2.891}, "sites": [["W", "1a", 0, 0, 0], ["N", "1d", "1/3", "2/3", 0.5]], "relaxed_in": "r²SCAN", "starting_structure": "a calculated one from the Materials Project"}, "ground_state": {"method": "r²SCAN", "program": "dft", "energy_above_hull_meV_per_atom": 326, "magnetic_order": "none"}, "notes_on_the_results": {"notes": ["Its heat of solution on N is 0.16 eV, counted from black P (space group Cmce; measured enthalpies start from red P or else from white P, which lies higher). By these energies the host can't form from its gas at 1000 K and 1 bar, so that is in the growth that needs the least of it, with a chemical potential, counted from the element at 0 K, of −0.94 eV for N, in equilibrium with elemental W. It would be 1.99 eV on W. At saturation the heat on N is 1.01 eV, with chemical potentials, counted from the elements at 0 K, of −0.85 eV for P and −0.94 eV for N, in equilibrium with elemental W and solid WP (structure by analogy). The higher that is, the less dissolves. The host lies 313 meV per atom above its competing phases, which set the chemical potentials. Its own atoms' are on average that much higher, and one element's may be several times that, which would shift the heats.", "Relaxing moves the nearest atoms: 6 W by 0.14 Å outwards on average. By the cell's stress and the host's bulk modulus, each atom of P would swell the crystal by 9.5 Å³, or 93% of a mean atom's volume. For the fixed cell's strain, 0.11 eV has been taken off its energy there. For so large a misfit, larger cells changed the heats by up to 0.2 eV in our tests. No moment was put on the solute.", "The remaining notes are on the crystal's structure and ground state.", "The crystal lies 326 meV per atom above another structure of this formula, one from OQMD in space group Pm-3m."]}, "run_times": {"this_property": ["Choice of a supercell: 3 s on 16 vCPUs (AMD EPYC).", "r²SCAN single point, 3 runs (2 atoms, 6,912 k-points): 20 to 26 s each on 4 vCPUs (AMD EPYC), summing to 67 s.", "r²SCAN single point, 4 runs (64 atoms): from 40 s (3×3×3 k-mesh, spin-polarised) to 2.0 min (6×6×6 k-mesh) on 16 vCPUs (AMD EPYC), summing to 5.1 min.", "r²SCAN relaxation in a fixed cell, 4 runs (64 atoms, 3×3×3 k-mesh): from 42 s (5 steps) to 87 s (13 steps) on 16 vCPUs (AMD EPYC), summing to 3.8 min.", "Together these used 2.5 vCPU-hours.", "Its runs, timed or not, include those on the perfect crystal, but not any shared ones behind its elements' energies and its competing phases."]}}